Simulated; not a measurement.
{"reaction": "[Pb(H₂PO₄)(H₂O)₄]⁺ + H₂PO₄⁻ ⇌ [Pb(H₂PO₄)₂(H₂O)₃] + H₂O", "what": "Binding of H₂PO₄⁻, to give Pb(II) with 2 × phosphate, at a net charge of 0", "ligand": {"name": "phosphate", "as_a_neutral_molecule": "H₃PO₄", "SMILES_without_its_movable_protons,_and_with_its_donors_numbered": "[O-:1]P([O-:2])([O-:3])=[O:4]"}, "about": "An equilibrium in water at 25 °C and infinite dilution, of the sort that decides what wet etches, cleans and polishes dissolve and keep in solution. A complex here has one central atom, and is given in its lowest form found, with whatever number of bound waters that has. Ions and ligands are crossed to fill series, so many of these species would really precipitate, polymerise or react further, or form too slowly to be seen, and none of that is considered.", "series": ["Binding of H₂PO₄⁻, to give M(II) with 2 × phosphate, at a net charge of 0", "Binding of L, with a charge of −1, to give Pb(II) with 2 × L, at a net charge of 0", "Binding of H₂PO₄⁻, to give Pb(II) with n × phosphate, at a net charge of +2 − n"], "method": {"solvent": "There are two models of the water, both inside a continuum. The fuller one gives each solute 12 explicit outer waters, beyond any that are bound to its centre. The other has no outer waters. The continuum has no hydrogen bonds, and hydrates small or highly charged ions too weakly, so without outer waters a reaction that neutralises charge is often too favourable by many powers of ten.", "structures": "The learned potential OrbMol-v2, with a cheap continuum and corrections from DFT, searched the number of bound waters, the donors, the protons' places, the shape and the conformation. The lowest forms were then relaxed in B3LYP-D4 by PySCF, in C-PCM water with SMD's radii, with def2-SVP on H to F, def2-TZVP on heavier atoms (less the main groups' f functions), and diffuse functions on N, chalcogens and halogens. They were ranked by their free energy in ωB97M-V, the main method, less 8 kJ/mol for each bound water, which is our estimate of its gain from outer waters. The lowest was given outer waters, as were any close second and any likely form with one or two more bound waters, which may last only among outer ones. The lowest of those was then taken, by that method and the potential's vibrations, or by DFT's own where those were in doubt. It's used in every method. The model with no outer waters uses the form from which that cluster was begun, which needn't be its own lowest. Except under its clusters, a species is described below as it is with no outer waters.", "outer_waters": "The learned potential searched about 250 arrangements of the outer waters on that form, and B3LYP-D4 relaxed the whole of the likeliest cluster in which the solute keeps its protons and ligands. Its vibrations are from one-sided differences of DFT's forces, less the potential's estimate of their anharmonic error. A solute X has the chemical potential of X(H₂O)₁₂, less that of (H₂O)₁₂ at a twelfth of the liquid's concentration. One minimum so stands for the liquid's many arrangements. Bound waters may come off as it relaxes, which leaves more than 12 outer ones, and those further ones are subtracted at water's own chemical potential. The solute's conformation isn't searched again among the waters, so it may keep an inner hydrogen bond that they would really open. A free ligand, or an ion with only water's ligands, usually has the mean of two or three independent searches. Any CCSD(T) value with outer waters is ωB97M-V's, plus what CCSD(T) changes in the reaction without them, in which each proton is for this counted as H₃O⁺ less H₂O. There is none if a species has another form among the waters.", "free_energies": "All methods share the terms for nuclear motion: a rigid rotor with B3LYP-D4's unscaled harmonic vibrations, from differences of its forces, with Grimme's free-rotor entropy for modes under about 100 cm⁻¹. Small imaginary wavenumbers, which waters' nearly free turns often give, count as real. The terms include the spin's multiplicity and the symmetry number, which for a complex and its clusters is that of its donors on the nearest ideal polyhedron, halved if it's chiral and its ligand isn't. A linear complex has the whole molecule's, if that is larger. Other forms, conformers and orbital degeneracy aren't counted. Solutes are at 1 mol/L, and water is the pure liquid.", "energies": "Final energies are single points by PySCF, in the def2-TZVPD basis with density fitting, in SMD's continuum of water at 25 °C, with SMD18's radii for Br and I and at least 2 Å for each metal. Elements past Kr have def2's scalar-relativistic core potentials, and there is no other relativity, no spin–orbit coupling and no counterpoise correction. The second continuum is C-PCM, with 1.2 times the van der Waals radii (1.32 Å for H, and at least 2.4 Å for metals) and no surface tensions. The values in a vacuum are on the same structures. There most ions with two or more negative charges don't bind their last electrons, which only the basis holds in. CCSD(T) is a composite estimate of its basis limit in a vacuum, with ωB97M-V's solvation energy added: Hartree–Fock in quadruple zeta, MP2's correlation extrapolated from triple and quadruple zeta (both by PySCF), and Psi4's DLPNO-CCSD(T) less its local MP2 in triple zeta, with its normal cut-offs, but for a tight one on pairs and looser ones on triples. The bases are jun-cc-pV(n+d)Z for H, B to F and Al to Cl, cc-pwCVnZ for the d block, and aug-cc-pwCVnZ less its highest diffuse shell for the heavier p block, with core potentials from Cu on. The d block's outer cores and the heavier p block's d shells are correlated, and other cores are frozen. On 14 small reactions of ours, the local approximation was 0.014 eV (0.6% of their mean size) from canonical CCSD(T) on average, and at most 0.04 eV (3%), and bound every complex a little too weakly.", "water": "With outer waters, a water molecule's chemical potential is the step from (H₂O)₁₂ to (H₂O)₁₃, by the means of about 16 searches of each. Without them, it's that of one molecule in the continuum, at 55.34 mol/L.", "properties": "Charges, spins and Wiberg's bond orders are of ωB97M-V's orbitals in SMD, in intrinsic atomic orbitals that are built on the free atoms' Hartree–Fock orbitals. The frontier levels are that calculation's too, where the lowest empty one is often a diffuse state, and the dipole is about the centre of mass.", "tests": "Of 464 species that were searched again with twice the starts, 13 came out over 14 kJ/mol lower with outer waters, which is 2.5 powers of ten in a constant, and 13 as much higher. The largest fall was 25 kJ/mol. Of 925 searches of outer waters on ions that had several, 1 ended over 25 kJ/mol above their middle one, or the lower of two. Such a stray is left out, but wouldn't be noticed in a complex with a ligand, which nearly always has only one. In 189 reactions with no outer waters, ωB97M-V/def2-QZVPPD was 2.9 kJ/mol from the main method on average (4.2% of their free energies' mean size). In 189 reactions with no outer waters, ωB97M-V by Psi4 was 0.9 kJ/mol from the main method on average (1.3% of their free energies' mean size).", "runs": "The runs below include those on rival forms, whose warnings needn't apply to the forms that are used."}, "results": [{"model": "with 12 outer waters", "equation": "[Pb(H₂PO₄)(H₂O)₄]⁺ + H₂PO₄⁻ ⇌ [Pb(H₂PO₄)₂(H₂O)₃] + H₂O", "known_error": "Against 553 binding constants that were measured, or follow from measured constants, ωB97M-V's values with 12 outer waters were 2.5 powers of ten off on average (50% of their mean size), with a mean error of +1.8. The other methods' average misses were: PBE0-D3(BJ) 3.3, r²SCAN-D4 2.9, CCSD(T) 2.5 (on 131). Between like-charged cases that differ only in the ion or the ligand, the 2741 changes were off by 67% of their measured mean size, and 92% of the 1754 of a power of ten or more had the right sign. Within one oxidation state, the 2708 changes were off by 67% of their measured mean size, and 92% of the 1736 of a power of ten or more had the right sign. The check of ωB97M-V, whose marks were 2 powers of ten, 50% and 85%, was missed. For the 270 with a ligand that we class, like this one, as binding by one donor, the mean error was +0.3, with a standard deviation of 1.9. For the 47 with this case's charges, the mean error was +0.0, with a standard deviation of 2.1. For the 24 with this ion, the mean error was +0.6, with a standard deviation of 2.6. For the 30 with this ligand, the mean error was −0.5, with a standard deviation of 2.0.", "scatter": "Independent searches of one solute's outer waters scatter by about 6 kJ/mol, which here is a standard deviation of about 1.5 in the value.", "log₁₀ K of binding": {"ωB97M-V": 2.5, "PBE0-D3(BJ)": 2.7, "r²SCAN-D4": 1.9, "CCSD(T)": 2.3}, "agreement": "The 4 methods agree in sign, and span 0.8, or 32% of ωB97M-V's value. They share the structures and the model of the water, whose errors aren't in that spread."}, {"model": "with no outer waters", "equation": "[Pb(H₂PO₄)(H₂O)₄]⁺ + H₂PO₄⁻ ⇌ [Pb(H₂PO₄)₂(H₂O)₃] + H₂O", "known_error": "Against 553 binding constants that were measured, or follow from measured constants, ωB97M-V's values with no outer waters were 9.3 powers of ten off on average (185% of their mean size), with a mean error of +9.3. The other methods' average misses were: PBE0-D3(BJ) 10.0, r²SCAN-D4 10.1, LC-ωPBE-D3(BJ) 10.4, CCSD(T) 9.1 (on 188). Between like-charged cases that differ only in the ion or the ligand, the 2741 changes were off by 121% of their measured mean size, and 93% of the 1754 of a power of ten or more had the right sign. Within one oxidation state, the 2708 changes were off by 120% of their measured mean size, and 93% of the 1736 of a power of ten or more had the right sign. The check of ωB97M-V, whose marks were 2 powers of ten, 50% and 85%, was missed. For the 270 with a ligand that we class, like this one, as binding by one donor, the mean error was +6.9, with a standard deviation of 5.1. For the 47 with this case's charges, the mean error was +7.4, with a standard deviation of 4.2. For the 24 with this ion, the mean error was +7.2, with a standard deviation of 5.2. For the 30 with this ligand, the mean error was +6.5, with a standard deviation of 3.8.", "log₁₀ K of binding": {"ωB97M-V": 7.1, "PBE0-D3(BJ)": 7.6, "r²SCAN-D4": 8.0, "LC-ωPBE-D3(BJ)": 7.6, "CCSD(T)": 6.9}, "agreement": "The 5 methods agree in sign, and span 1.1, or 15% of ωB97M-V's value. They share the structures and the model of the water, whose errors aren't in that spread.", "in_another_continuum": {"ωB97M-V in C-PCM": 9.6}}], "free_energy's_parts_kJ_per_mol": {"ωB97M-V energy in a vacuum": -517.0, "ωB97M-V SMD solvation": 445.8, "B3LYP-D4 nuclear motion, with spin and symmetry": 30.6, "total with no outer waters": -40.6, "ωB97M-V change to the model with outer waters": 26.1, "total with 12 outer waters": -14.4}, "species": [{"species": "[Pb(H₂PO₄)(H₂O)₄]⁺", "spin": "singlet", "coordination_number": 5, "shape": "irregular, and nearest to square pyramidal", "opposite_each_other": ["H₂O and H₂O", "H₂O and H₂O"], "bonds_to_the_centre": [{"donor": "phosphoryl O of H₂PO₄", "B3LYP-D4_lengths_Å": [2.394], "ωB97M-V_bond_orders": [0.34]}, {"donor": "H₂O", "B3LYP-D4_lengths_Å": [2.608, 2.619, 2.629, 2.636], "ωB97M-V_bond_orders": [0.22, 0.2, 0.21, 0.2]}], "ωB97M-V_charges_e": {"Pb": 1.34, "H₂PO₄": -0.67, "H₂O, on average": 0.08}, "the_ligands'_movable_protons_are_on": {"phosphoryl O": 2}, "most_positive_proton": {"on": "O", "ωB97M-V_charge_e": 0.438, "B3LYP-D4_bond_length_Å": 0.973}, "ωB97M-V_levels_eV": {"highest filled": -10.685, "lowest empty": 0.587}, "ωB97M-V_dipole_D": 7.83, "ωB97M-V_SMD_solvation_energy_kJ_per_mol": -370.7, "CCSD_T1_diagnostic": 0.0127, "B3LYP-D4_zero_point_energy_kJ_per_mol": 351.4, "symmetry_number": 4, "searched": {"relaxations by the learned potential": 660, "constitutions ranked by DFT": 83, "forms that DFT began to relax": 14}, "other_forms": [{"form": "[Pb(H₂PO₄)(H₂O)₅]⁺", "spin": "singlet", "shape": "pentagonal pyramidal", "donors": {"phosphoryl O of H₂PO₄": 1, "H₂O": 5}, "the_ligands'_movable_protons_are_on": {"phosphoryl O": 2}, "free_energy_above_it_with_no_outer_waters_kJ_per_mol": {"ωB97M-V": 6.2, "PBE0-D3(BJ)": 9.6, "r²SCAN-D4": 4.0, "LC-ωPBE-D3(BJ)": 10.6}}, {"form": "[Pb(H₂PO₄)(H₂O)₃]⁺", "spin": "singlet", "shape": "seesaw", "donors": {"phosphoryl O of H₂PO₄": 1, "H₂O": 3}, "the_ligands'_movable_protons_are_on": {"phosphoryl O": 2}, "free_energy_above_it_with_no_outer_waters_kJ_per_mol": {"ωB97M-V": -5.3, "PBE0-D3(BJ)": -2.7, "r²SCAN-D4": -2.7, "LC-ωPBE-D3(BJ)": -6.2}}], "forms_compared_with_outer_waters": {"about": "Each is from its own search, and as DFT left it. Their free energies are by ωB97M-V and the learned potential's vibrations, and are unsure by about 10 kJ/mol. ", "forms": [{"form": "[Pb(H₂PO₄)(H₂O)₄]⁺", "spin": "singlet", "shape": "square pyramidal", "donors": {"phosphoryl O of H₂PO₄": 1, "H₂O": 4}, "the_ligands'_movable_protons_are_on": {"phosphoryl O": 2}, "free_energy_kJ_per_mol": 0}, {"form": "[Pb(H₂PO₄)(H₂O)₆]⁺", "spin": "singlet", "shape": "pentagonal bipyramidal", "donors": {"phosphoryl O of H₂PO₄": 1, "H₂O": 6}, "the_ligands'_movable_protons_are_on": {"phosphoryl O": 2}, "free_energy_kJ_per_mol": 22}]}, "its_clusters_with_outer_waters": [{"hydrogen_bonds_given_to_the_outer_waters": 7, "hydrogen_bonds_taken_from_them": 7, "ωB97M-V_charge_on_them_e": 0.21, "B3LYP-D4_bonds_to_the_centre_Å": {"phosphoryl O of H₂PO₄": [2.323], "H₂O": [2.512, 2.545, 2.773, 2.816]}, "ωB97M-V_chemical_potential_less_that_with_no_outer_waters_kJ_per_mol": -21.7}]}, {"species": "H₂PO₄⁻", "spin": "singlet", "the_ligands'_movable_protons_are_on": {"phosphoryl O": 2}, "most_positive_proton": {"on": "O", "ωB97M-V_charge_e": 0.425, "B3LYP-D4_bond_length_Å": 0.972}, "ωB97M-V_most_negative_donor's_charge_e": -1.15, "ωB97M-V_levels_eV": {"highest filled": -10.237, "lowest empty": 0.925}, "ωB97M-V_dipole_D": 7.3, "ωB97M-V_SMD_solvation_energy_kJ_per_mol": -314.3, "CCSD_T1_diagnostic": 0.0139, "B3LYP-D4_zero_point_energy_kJ_per_mol": 95.9, "symmetry_number": 1, "searched": {"relaxations by the learned potential": 176, "constitutions ranked by DFT": 1, "forms that DFT began to relax": 2}, "its_clusters_with_outer_waters": [{"hydrogen_bonds_given_to_the_outer_waters": 2, "hydrogen_bonds_taken_from_them": 7, "ωB97M-V_charge_on_them_e": -0.21, "ωB97M-V_chemical_potential_less_that_with_no_outer_waters_kJ_per_mol": -25.5}, {"hydrogen_bonds_given_to_the_outer_waters": 2, "hydrogen_bonds_taken_from_them": 8, "ωB97M-V_charge_on_them_e": -0.24, "ωB97M-V_chemical_potential_less_that_with_no_outer_waters_kJ_per_mol": -30.9}, {"hydrogen_bonds_given_to_the_outer_waters": 2, "hydrogen_bonds_taken_from_them": 6, "ωB97M-V_charge_on_them_e": -0.21, "ωB97M-V_chemical_potential_less_that_with_no_outer_waters_kJ_per_mol": -27.9}]}, {"species": "[Pb(H₂PO₄)₂(H₂O)₃]", "spin": "singlet", "coordination_number": 5, "shape": "irregular, and nearest to square pyramidal", "bonds_to_the_centre": [{"donor": "phosphoryl O of H₂PO₄", "B3LYP-D4_lengths_Å": [2.452, 2.486], "ωB97M-V_bond_orders": [0.31, 0.29]}, {"donor": "H₂O", "B3LYP-D4_lengths_Å": [2.632, 2.667, 2.706], "ωB97M-V_bond_orders": [0.21, 0.18, 0.18]}], "ωB97M-V_charges_e": {"Pb": 1.32, "H₂PO₄, on average": -0.75, "H₂O, on average": 0.06}, "the_ligands'_movable_protons_are_on": {"phosphoryl O": 4}, "most_positive_proton": {"on": "O", "ωB97M-V_charge_e": 0.438, "B3LYP-D4_bond_length_Å": 0.973}, "ωB97M-V_levels_eV": {"highest filled": -10.44, "lowest empty": 0.662}, "ωB97M-V_dipole_D": 14.13, "ωB97M-V_SMD_solvation_energy_kJ_per_mol": -208.5, "CCSD_T1_diagnostic": 0.0134, "B3LYP-D4_zero_point_energy_kJ_per_mol": 394.0, "symmetry_number": 1, "searched": {"relaxations by the learned potential": 308, "constitutions ranked by DFT": 32, "forms that DFT began to relax": 9}, "other_forms": [{"form": "[Pb(H₂PO₄)₂(H₂O)₂]", "spin": "singlet", "shape": "seesaw", "donors": {"phosphoryl O of H₂PO₄": 2, "H₂O": 2}, "the_ligands'_movable_protons_are_on": {"phosphoryl O": 4}, "free_energy_above_it_with_no_outer_waters_kJ_per_mol": {"ωB97M-V": -11.5, "PBE0-D3(BJ)": -13.2, "r²SCAN-D4": -10.1, "LC-ωPBE-D3(BJ)": -14.9}}, {"form": "[Pb(H₂PO₄)₂(H₂O)]", "spin": "singlet", "shape": "trigonal pyramidal", "donors": {"phosphoryl O of H₂PO₄": 2, "H₂O": 1}, "the_ligands'_movable_protons_are_on": {"phosphoryl O": 4}, "free_energy_above_it_with_no_outer_waters_kJ_per_mol": {"ωB97M-V": -6.8, "PBE0-D3(BJ)": -9.1, "r²SCAN-D4": -1.9, "LC-ωPBE-D3(BJ)": -13.1}}], "B3LYP-D4_harmonic_wavenumbers_cm⁻¹": "20i 39 49 65 82 89 95 109 116 126 134 135 148 153 164 172 190 216 227 260 283 337 338 361 368 385 388 395 435 445 469 482 493 499 503 517 547 740 801 833 847 859 874 885 897 987 1001 1021 1054 1133 1155 1183 1253 1568 1598 1624 2953 3306 3342 3490 3745 3748 3748 3750 3806 3829", "B3LYP-D4_atoms_Å": "Pb 0.000 0.000 0.000; O 1.673 -1.480 -1.091; P 2.435 -2.516 -0.296; O 3.294 -1.975 0.820; O 1.405 -3.601 0.269; O 3.379 -3.386 -1.236; O 0.139 -1.713 1.749; P 0.711 -1.580 3.161; O 0.684 -0.203 3.744; O -0.106 -2.521 4.162; O 2.165 -2.212 3.174; O -0.789 1.410 2.170; O 2.289 0.665 1.115; O -1.612 -2.029 -0.630; H 0.743 -3.135 0.843; H 2.954 -3.716 -2.047; H -0.153 -3.455 3.892; H 2.658 -2.132 2.295; H -0.257 0.919 2.849; H -0.396 2.296 2.125; H 2.096 0.770 2.062; H 2.812 -0.168 1.055; H -1.551 -2.607 0.149; H -2.544 -1.761 -0.669", "forms_compared_with_outer_waters": {"about": "Each is from its own search, and as DFT left it. Their free energies are by ωB97M-V and the learned potential's vibrations, and are unsure by about 10 kJ/mol. ", "forms": [{"form": "[Pb(H₂PO₄)₂(H₂O)₃]", "spin": "singlet", "shape": "square pyramidal", "donors": {"phosphoryl O of H₂PO₄": 2, "H₂O": 3}, "the_ligands'_movable_protons_are_on": {"phosphoryl O": 4}, "free_energy_kJ_per_mol": 0}, {"form": "[Pb(H₂PO₄)₂(H₂O)₂]", "spin": "singlet", "shape": "seesaw", "donors": {"phosphoryl O of H₂PO₄": 2, "H₂O": 2}, "the_ligands'_movable_protons_are_on": {"phosphoryl O": 4}, "free_energy_kJ_per_mol": 13}]}, "its_clusters_with_outer_waters": [{"hydrogen_bonds_given_to_the_outer_waters": 5, "hydrogen_bonds_taken_from_them": 7, "ωB97M-V_charge_on_them_e": 0.12, "B3LYP-D4_bonds_to_the_centre_Å": {"phosphoryl O of H₂PO₄": [2.324, 2.539], "H₂O": [2.584, 2.711, 2.751]}, "ωB97M-V_chemical_potential_less_that_with_no_outer_waters_kJ_per_mol": -32.7}], "the_first_cluster's_B3LYP-D4_atoms_Å": "Pb 0.000 0.000 0.000; O 1.272 -1.453 -1.648; P 1.824 -2.798 -1.208; O 2.780 -2.723 -0.041; O 0.578 -3.732 -0.865; O 2.579 -3.535 -2.378; O 0.103 -1.630 1.653; P 0.960 -1.939 2.866; O 1.595 -0.749 3.536; O 0.081 -2.695 3.944; O 2.061 -3.008 2.437; O 0.434 1.395 2.284; O 2.554 0.151 0.365; O -1.520 -2.209 -0.617; H -0.283 -3.201 -0.759; H 2.041 -3.651 -3.232; H -0.466 -3.477 3.572; H 2.347 -2.900 1.471; H 0.916 0.715 2.815; H 1.081 2.121 2.090; H 2.779 0.418 1.270; H 2.832 -0.786 0.298; H -2.138 -2.446 0.119; H -2.049 -2.089 -1.445; O -3.015 -2.916 1.549; H -3.957 -3.124 1.455; H -2.953 -2.251 2.289; O -2.246 1.304 2.712; H -2.642 1.370 1.830; H -1.276 1.418 2.563; O 2.251 3.329 1.700; H 2.248 3.473 0.741; H 3.132 2.915 1.894; O -0.120 -1.394 -3.952; H 0.108 -0.611 -4.476; H 0.403 -1.324 -3.109; O 4.641 2.182 2.331; H 5.218 2.137 1.554; H 4.522 1.236 2.617; O 0.807 -5.428 1.374; H 1.367 -4.828 1.901; H 0.706 -4.937 0.530; O -2.670 -1.811 -3.047; H -3.192 -0.997 -3.095; H -1.802 -1.588 -3.464; O -1.317 -4.631 2.934; H -1.965 -4.144 2.375; H -0.655 -5.012 2.305; O 5.194 -2.127 1.156; H 5.797 -1.672 0.549; H 4.417 -2.371 0.608; O 1.185 -3.719 -4.573; H 0.558 -4.458 -4.556; H 0.633 -2.903 -4.481; O 4.288 -0.374 3.156; H 4.577 -1.001 2.455; H 3.328 -0.553 3.299; O -2.627 -1.253 3.641; H -1.756 -1.584 3.924; H -2.463 -0.331 3.320"}], "run_times": ["a search by a learned potential (OrbMol-v2, with a cheap continuum), with single points by B3LYP-D4 in C-PCM water in PySCF (23 atoms): 296 s on 16 vCPUs (AMD EPYC).", "relaxation of the likeliest forms by B3LYP-D4 in C-PCM water, in PySCF, 3 runs (20 to 26 atoms): 110 to 1,372 s each on 8 vCPUs (AMD EPYC).", "a search by a learned potential (OrbMol-v2, with a cheap continuum), with single points and forces by B3LYP-D4 in C-PCM water in PySCF, 3 runs (23 to 30 atoms): 345 to 828 s each on 16 vCPUs (AMD EPYC).", "a search by a learned potential (OrbMol-v2, with a cheap continuum), with single points by B3LYP-D4 in C-PCM water in PySCF, 2 runs (3 to 7 atoms): 18 to 44 s each on 8 vCPUs (AMD EPYC).", "relaxation of the likeliest forms by B3LYP-D4 in C-PCM water, in PySCF, 2 runs (3 to 7 atoms): 17 to 50 s each on 4 vCPUs (AMD EPYC).", "vibrations by B3LYP-D4 in C-PCM water, in PySCF, 2 runs (3 to 7 atoms): 5 to 67 s each on 4 vCPUs (AMD EPYC).", "def2-TZVPD single points in PySCF, in four functionals in SMD water, and in ωB97M-V also in C-PCM and a vacuum, 12 runs (3 to 23 atoms): 11 to 1,376 s each on 4 vCPUs (AMD EPYC, Intel Xeon).", "vibrations by B3LYP-D4 in C-PCM water, in PySCF, 6 runs (17 to 24 atoms): 374 to 1,036 s each on 16 vCPUs (AMD EPYC, Intel Xeon).", "a search for forms with more bound waters by a learned potential (OrbMol-v2, with a cheap continuum), with single points by B3LYP-D4 in C-PCM water in PySCF, 2 runs (26 to 30 atoms): 99 to 248 s each on 8 vCPUs (AMD EPYC).", "a search of outer waters by a learned potential (OrbMol-v2, with a cheap continuum), 9 runs (43 to 66 atoms): 584 to 1,865 s each on 32 vCPUs (AMD EPYC, Intel Xeon).", "relaxation with outer waters by B3LYP-D4 in C-PCM water, in PySCF, 5 runs (43 to 59 atoms): 320 to 1,600 s each on 16 vCPUs (AMD EPYC, Intel Xeon).", "def2-TZVPD single points in PySCF, in three functionals in SMD water, 5 runs (56 to 62 atoms): 908 to 1,558 s each on 32 vCPUs (AMD EPYC, Intel Xeon).", "relaxation with outer waters by B3LYP-D4 in C-PCM water, in PySCF, 4 runs (57 to 66 atoms): 715 to 2,006 s each on 32 vCPUs (AMD EPYC, Intel Xeon).", "vibrations with outer waters by B3LYP-D4 in C-PCM water, in PySCF, 10 runs (43 to 60 atoms): 1,238 to 3,635 s each on 32 vCPUs (AMD EPYC, Intel Xeon).", "def2-TZVPD single points in PySCF, in three functionals in SMD water, 3 runs (43 atoms): 411 to 801 s each on 16 vCPUs (AMD EPYC).", "relaxation of the likeliest forms by B3LYP-D4 in C-PCM water, in PySCF (30 atoms): 1,131 s on 16 vCPUs (AMD EPYC).", "def2-TZVPD single points in PySCF, in four functionals in SMD water, and in ωB97M-V also in C-PCM and a vacuum (24 atoms): 689 s on 8 vCPUs (AMD EPYC).", "def2-TZVPD single points in PySCF, in three functionals in SMD water (66 atoms): 1,070 s on 60 vCPUs (Intel Xeon)."]}